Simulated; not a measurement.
{"formula": "Li2Nd2Si3", "space_group": "Cmcm", "property": "Seebeck coefficient against doping and temperature", "of": {"carriers": "holes"}, "method": {"name": "Boltzmann equation at a constant relaxation time, on r²SCAN's bands with spin–orbit coupling", "program": "VASP 6.6.1 and BoltzTraP2 26.3.1", "known_error": "In our tests on six undoped semimetals at 300 K, it had the wrong sign in four, and missed the measured coefficients by 9 to 177 μV/K. In later tests with our DFT code on ScAs and WSi₂, whose bands overlap by over 1 eV, it had the right signs, and missed their small coefficients by up to 7 μV/K. Our only test on a doped crystal whose bands overlap by over 0.1 eV in r²SCAN was Cu₃SbSe₄, which is really a semiconductor, and there it missed measured coefficients by up to 340 μV/K."}, "notes": ["The bands are VASP's, with its own PAW files, since our DFT code can't give spin–orbit coupling with the PAW files that we made to hold 4f in the core. So their gap without the coupling can differ from the ground state's.", "BoltzTraP2 interpolated the bands from 695 k-points that symmetry leaves distinct, and misses further points near the edges by about 18 meV.", "Each mass is that of one parabolic band with as many holes and the same conductivity or Seebeck coefficient. Those are of the holes alone, and count the undoped crystal's own among them.", "The values without an axis are for grains of all orientations side by side.", "While one sign of carrier conducts, the coefficient depends on how the relaxation time changes with energy, and not on its length. The second set of values has scattering in proportion to the density of states, which in doped crystals missed measurements by more, nearly always falling short, and sometimes had the wrong sign. Among undoped semimetals it had the measured sign in CoSi, NbP, NbAs, TaAs and ScAs, but on r²SCAN's bands not in Fe₂VAl.", "Doping only moves the Fermi level in the static crystal's bands, which is crude at 10²¹ per cm³. Phonon drag and polarons are left out, and whether the crystal can be so doped or so heated isn't calculated.", "The remaining notes are on the crystal's structure and ground state.", "Nd is calculated as trivalent, with its 4f electrons held in the core, so their moment and levels are left out. Its PAW file is pslibrary's, regenerated with an added f projector that was set by agreement with VASP."], "caution": "Some of these results are doubtful; see the notes after them.", "structure": {"cell": {"a": 4.412, "b": 18.525, "c": 6.825}, "sites": [["Li", "8f", 0, 0.1887, 0.0605], ["Nd", "4c", 0, 0.3416, 0.25], ["Nd", "4c", 0, 0.5525, 0.25], ["Si", "4c", 0, 0.7197, 0.25], ["Si", "8f", 0, 0.0574, 0.5759]], "relaxed_in": "r²SCAN", "starting_structure": "a calculated one from the Materials Project"}, "values": {"seebeck_coefficient_microvolt_per_K": null}, "ground_state": {"method": "r²SCAN", "program": "our DFT code", "energy_above_hull_meV_per_atom": 0, "magnetic_order_without_4f_moments": "none"}, "notes_on_the_results": {"notes": ["The interpolation misses further points near the edges by about 18 meV, which is more than our check allows. So the figures are only a guide, and aren't counted as this crystal's values.", "The undoped crystal's own electrons and holes change the coefficient by 10 μV/K or more up to 10²⁰ per cm³ at 300 K, up to 10²¹ at 600 K and up to 10²¹ at 900 K, and the second set's often at heavier doping and lower temperature too. Those values, of which some even have their sign reversed, hang on the overlap, and on giving electrons and holes the same relaxation time. r²SCAN can close a real gap.", "The bands have an overlap of 0.38 eV, against an overlap of 0.42 eV without spin–orbit coupling. A narrow gap or an overlap can change much with the method, and these results with it. The 4f electrons of Nd are held in the core. That leaves out their moments, which would scatter the carriers, and their levels, which may lie in the gap and trap them.", "Within 0.3 eV of their top, the valence bands have maxima at a point near k = (0.19, 0, 0) (2 valleys), at a point near k = (0, 0, 0.15) (2 valleys, 0.03 eV lower), at a point near k = (0, 0.52, 0) (2 valleys, 0.12 eV lower), at a point near k = (0, 0.67, 0.33) (4 valleys, 0.12 eV lower) and further off at other points. Here k is in the reciprocal axes of the conventional cell. Valleys with a barrier of under 15 meV between them count as one.", "If the real crystal has a gap, even HSE06 may leave it too narrow or closed, since the structure was relaxed without one, which can move the bonds that set it.", "The undoped values hang on the overlap, and the coefficient above all on the assumption that electrons and holes have the same relaxation time. At 300, 600 and 900 K the two sets disagree even in its sign, so the bands alone don't settle it.", "The highest power factor is sought among the dopings of 10¹⁷ to 10²¹ per cm³ that give the coefficient the carriers' own sign, and leave the Fermi level within 0.5 eV of the overlap. At 900 K it is still rising at one of those limits. At 300, 600 and 900 K its coefficient is under 100 μV/K in size, so the carriers' own conduction of heat would leave a poor thermoelectric."]}, "run_times": {"this_property": ["VASP, r²SCAN single point, 2 runs (14 atoms): 72 s (20 k-points, light settings) and 2.7 min (80 k-points) on 4 vCPUs (Intel Xeon).", "VASP, r²SCAN single point (14 atoms, 162 k-points): 2.5 min on 16 vCPUs (AMD EPYC).", "VASP, r²SCAN single point with band energies (14 atoms, 162 k-points, bands at 462 k-points): 13 min on 16 vCPUs (AMD EPYC).", "VASP, r²SCAN+SOC single point with band energies, 4 runs (14 atoms, 200 k-points): from 17 min (bands at 40 k-points) to 56 min (bands at 267 k-points) on 32 vCPUs, summing to 2.5 h.", "BoltzTraP2, band interpolation and Boltzmann transport (14 atoms, 12 bands, 695 irreducible k-points): 18 s on 4 vCPUs (AMD EPYC).", "BoltzTraP2, band interpolation and search for valleys (14 atoms, 12 bands, 695 irreducible k-points): 14 s on 4 vCPUs (AMD EPYC).", "Together these used 85 vCPU-hours."]}}